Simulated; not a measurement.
{"formula": "Ag2SO3", "space_group": "P2_1/c", "property": "point defect", "of": {"defect": "F on O's site", "site": ["O", "4e", 0.3462, 0.2196, 0.784]}, "method": {"name": "DD-RSH-CAM supercell at one k-point, with the atoms held where r²SCAN left them after a search in PBEsol, and corrected for its size", "program": "VASP 6.6.1, with our DFT code for the band gap and the permittivities, and pydefect 0.10.1 for the correction", "known_error": "Seventeen donors' levels were 0.19 eV from measured ones on average, but the six deeper than 0.1 eV were 0.4 off and the worst 1.7."}, "notes": ["Only the nearest neighbours are listed, so longer bonds may be left out.", "In our tests on nine oxides of Zn, Cd or main-group metals, DD-RSH-CAM's gap was always wider than the measured one, by 0.7 eV on average. So this gap may be too wide, and levels may lie nearer one edge or both than is given.", "The remaining notes are on the crystal's structure and ground state.", "r²SCAN puts Cu's and Ag's filled d levels too high, so such a compound's gap is typically 0.8 to 1.5 eV too narrow, and can close."], "caution": "Some of these results are doubtful; see the notes after them.", "structure": {"cell": {"a": 4.603, "b": 8.01, "c": 10.276, "beta": 111.88}, "sites": [["Ag", "4e", 0.069, 0.0217, 0.2027], ["Ag", "4e", 0.3652, 0.1129, 0.5641], ["S", "4e", 0.313, 0.7076, 0.6201], ["O", "4e", 0.1644, 0.6238, 0.1281], ["O", "4e", 0.3086, 0.6944, 0.4721], ["O", "4e", 0.3462, 0.2196, 0.784]], "relaxed_in": "r²SCAN", "starting_structure": "a measured one from the Crystallography Open Database"}, "values": {"host_band_gap_eV": 4.72, "stable_charges": [1, -1], "further_charges_may_be_stable": true, "transition_levels": [{"charges": "+1/-1", "above_valence_band_eV": 2.93, "below_conduction_band_eV": 1.79}]}, "ground_state": {"method": "r²SCAN", "program": "our DFT code", "energy_above_hull_meV_per_atom": 97, "magnetic_order": "none"}, "notes_on_the_results": {"notes": ["Charges from +1 to −1 were calculated, in a supercell of 96 atoms whose images lie 12.2 Å apart. There, at one mean-value k-point, away from Γ, VASP relaxed 13 defect structures with PBEsol, and then, with r²SCAN, the best at each charge that the defect held. A relaxation stops, often at its first step in the second functional, once it is predicted to gain under 4 meV more in the first or 8 meV in the second, and that gain is counted. One that runs out of steps may have up to 50 meV left. The size correction (after Kumagai and Oba) uses a static permittivity of 8.4 to 11.1 by axis. Of three sites it is on the one that is lowest at a charge of +1, by 0.04 and 0.07 eV in PBEsol. Its other charges were started only there, and on another site its levels may differ.", "VASP then ran DD-RSH-CAM on three of the defect's structures and on the perfect cell, with the atoms held. Those are the states that were stable in r²SCAN or might become so, and the hybrid hasn't tested any other charge. The valence-band top is the perfect cell's highest level, moved by r²SCAN's step from its k-point to the true top, and the gap of 4.7 eV is DD-RSH-CAM's by our DFT code. DD-RSH-CAM's share of exact exchange falls from 100% at short range to 24% at long range, which is the inverse of the crystal's electronic permittivity, and is half way between at 0.3 Å.", "As the Fermi level rises through the gap, the defect's charge goes from +1 to −1. (+1/−1) lies 2.93 eV above the valence-band top and 1.79 eV below the conduction-band bottom. It takes more than one electron at once, but there the charge 0 lies 0.07 eV higher, so near that a negative U isn't shown.", "Counting from the valence-band top, the study from r²SCAN's energies, in HSE06's gap of 3.5 eV, has (+1/0) at 1.62 eV; (0/−1) at 1.99 eV. That puts (+1/0) 1.89 eV and (0/−1) 1.52 eV below HSE06's conduction-band bottom.", "At a charge of +1, it has 1 S at 1.69 Å, where O had 1 S at 1.51 Å. At a charge of −1, it has 3 Ag at 2.21 to 2.32 Å, where O had 1 S at 1.51 Å and 1 Ag at 2.45 Å (of which 1 S is now 3.17 Å away), and lies 0.8 Å off the site, and one S atom has moved 0.9 Å away from the defect's site.", "At a charge of 0, DD-RSH-CAM leaves a force of 1.7 eV/Å, net of any in the perfect cell, on an atom of a localised state that misses being stable by 0.07 eV, so that state might gain up to some tenths of an eV by relaxing."]}, "run_times": {"this_property": ["Our DFT code, r²SCAN DFPT permittivity and Born charges with their ground state (24 atoms, 54 k-points, further k-points of its own for the field's response): 22 s on 16 vCPUs (AMD EPYC).", "Our DFT code, RPA@r²SCAN dielectric matrix at one q-point with its ground state (24 atoms, 2 k-points, 1,467 empty bands, 150 eV screening cutoff): 61 s on 16 vCPUs (Intel Xeon).", "Our DFT code, DD-RSH-CAM single point (24 atoms, 45 k-points): 2.5 min on 16 vCPUs (AMD EPYC).", "Our DFT code, DD-RSH-CAM's screened stand-in single point with band energies (24 atoms, 45 k-points, bands at 3 k-points): 5.1 min on 16 vCPUs (AMD EPYC).", "Our DFT code, r²SCAN single point (24 atoms, 36 k-points): 14 s on 4 vCPUs (AMD EPYC).", "Our DFT code, HSE06 single point with band energies (24 atoms, 45 k-points, bands at 3 k-points): 5.0 min on 16 vCPUs (AMD EPYC).", "Our DFT code, r²SCAN single point with band energies (24 atoms, 64 k-points, bands at 4 k-points): 10 s on 16 vCPUs (AMD EPYC).", "Our DFT code, r²SCAN DFPT Γ-point phonons, permittivity and Born charges with their ground state (24 atoms, 54 k-points, further k-points of its own for the field's response): 6 s on one H100 GPU.", "pydefect, finite-size charge corrections, 14 runs: 2 to 4 s each on 4 vCPUs, summing to 35 s.", "Its runs, timed or not, include those on the perfect crystal, and the semilocal search for the defect's structures."]}}